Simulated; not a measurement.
{"material": "amorphous SiO₂/largely crystalline HfO₂ with an oxide layer of Pr, at 10.9×10¹⁴ cations/cm²", "family": "thinner and thicker dipole layers between amorphous silica and largely crystalline hafnia", "design": {"dopant": "Pr", "codopant": null, "share": 50, "cations": 12}, "added_cations_1e14_per_cm2": {"Pr": 10.88}, "method": "Learned potentials made this structure. NEP89 quenched the two films, and PET-MAD relaxed them, and then, with every mass set to 25 u, melted the middle of the stack at 5000 K, held it at 3200 K for 4.5 ps, cooled it to 1400 K in 9 ps and then to 100 K, and relaxed it. r²SCAN in our DFT code at 500 eV (PAW, Γ point, dipole correction) then relaxed it for up to 12 steps, towards 0.12 eV/Å. Atoms tagged 0 stayed where the potentials put them, and those tagged 2 moved as one body. The undoped stacks' and crystalline oxides' values were calculated beforehand in our DFT code, with the same PAW files. A threshold shift is the vacuum step of a blank, which is the same stack with a layer of HfO₂, less this stack's. The learned potential is poor for open 4f shells, so it melted La in place of Pr, and only the DFT relaxation tells the two apart. There Pr is trivalent, with its 4f electrons held in the core, so their levels are left out of the gap. The blank's layer has as many cations as this one. What HSE06 adds to the blank is taken from a blank with eight. No cell was tested for whether bonds still join the silica to the hafnia.", "check_against_measurements": "At this dose the method failed its check. With La, Al and Y, mean shifts from the blank were 0.37 V off, where predicting no shift gives 0.29, though the three came out in the measured order. From the stack with no layer, which wasn't the check's zero, they were 0.20 V off. The measured values were interpolated or scaled from other doses, and the other elements and quantities are unchecked at this one. No measured shift was compared for Pr.", "limits": "There is no silicon channel, gate metal or fixed charge, and the layer was put at the interface by hand. The potentials have no explicit long-range electrostatics. PET-MAD's energies favour large dipoles more than r²SCAN's do, so it probably exaggerates differences between layers. The slab's free faces can set its gap. The melt's height is fixed by an assumed volume for each oxide, which the added thickness mostly repeats.", "note": "This is one small glass. Its step scatters from glass to glass by 0.6 to 1.2 V, depending on the layer, so only the mean of many is a prediction. A state's shares are as our DFT code divides it among the atoms, and another division would give other shares.", "caution": "Some of these results are doubtful; see the notes after them.", "zero_of_the_shifts": "The blank only adds HfO₂ to HfO₂, which should shift nothing, yet its vacuum step lies 0.41 ± 0.05 V from that of the stack with no layer, for an unknown cause. So the zero of these shifts is unsure by about that much, and those from the blank were mostly more negative than the measured ones.", "threshold_shift_of_all_cells_V": {"mean": -0.858, "standard_error": 0.08, "cells": 127, "mean_from_the_stack_with_no_layer": -0.445}, "r2SCAN": {"vacuum_step_hafnia_less_silica_eV": -0.411, "slab_gap_eV": 3.471, "highest_filled_state_shares": {"O": 0.95, "Si": 0.0, "Hf": 0.02, "Pr": 0.03}, "lowest_empty_state_shares": {"O": 0.55, "Si": 0.15, "Hf": 0.0, "Pr": 0.3}, "threshold_shift_V": -1.306, "largest_force_left_eV_per_angstrom": 0.118, "dopants": {"Pr": {"effective_coordination_number": 5.48, "oxygen_bond_angstrom": 2.42, "share_of_its_oxygens_on_Si": 0.57, "share_of_its_oxygens_on_Hf": 0.45}}, "Si_O_Si_bridges": 37, "oxygens_on_one_Si": 22, "O_O_bonds": 0}, "structure_from_the_learned_potentials": {"cell_angstrom": [10.5, 10.5, 31.0], "elements": "O O Si O O O O O O Si Si Si Si O O Si O Si O O O Si Si O O Si O O Si O O O O Si O Si Si O O Si O O O O O O O O Si O O O Si O O O O Si Si Si Si O Si Si O O O O O Si O O Hf O O Hf O Hf Hf O O O Hf Hf O O Hf O Hf O Hf O O O Hf O Hf O O O O O Hf O O O O O O O O O O O O O O O O Hf O O Hf Hf O O O Hf O O Hf Hf O O O Hf O O Hf Hf O Hf Hf Hf O Pr O Pr Pr Pr Pr O Pr O Pr O O Pr Pr O O O Pr O Pr O O O O Pr O O O O", "tags": "110010010100100011101110111010101001111001101001011001010110000100111010212121212121211122222212111112212222111211112111111211222211222212212122111111111111111111111111111111", "positions_angstrom": [[10.292, 1.818, 13.042], [4.545, 8.274, 9.955], [0.344, 5.976, 6.242], [9.718, 9.804, 5.431], [6.669, 9.764, 14.279], [4.152, 6.838, 7.929], [7.251, 0.693, 5.315], [9.157, 6.63, 12.028], [0.529, 8.757, 7.549], [7.114, 10.008, 12.696], [0.458, 9.596, 8.921], [3.5, 6.407, 6.502], [10.448, 8.435, 15.913], [6.832, 5.11, 6.792], [0.654, 3.058, 7.974], [5.507, 4.121, 6.66], [7.115, 10.007, 9.756], [4.713, 7.075, 15.891], [7.435, 5.312, 9.145], [6.113, 8.684, 7.935], [2.192, 1.821, 10.081], [5.895, 4.323, 9.585], [10.477, 5.822, 12.53], [4.323, 5.068, 6.045], [5.125, 4.163, 15.732], [6.907, 0.309, 15.552], [7.971, 4.679, 14.995], [5.189, 3.599, 8.168], [0.776, 2.069, 9.265], [5.562, 2.706, 5.788], [0.5, 9.263, 14.587], [8.28, 10.356, 7.518], [6.849, 0.998, 12.202], [6.818, 10.139, 8.201], [4.544, 0.043, 5.398], [2.497, 0.423, 10.879], [4.515, 9.088, 11.345], [4.105, 0.124, 10.98], [9.871, 8.906, 9.88], [5.759, 1.071, 5.952], [3.595, 9.379, 7.549], [5.061, 5.301, 10.537], [6.321, 2.999, 10.451], [9.48, 6.137, 7.172], [0.998, 7.184, 16.127], [8.721, 3.647, 7.522], [3.735, 7.748, 5.54], [3.539, 8.404, 12.417], [0.486, 8.895, 5.915], [10.171, 2.388, 10.383], [5.975, 3.222, 13.201], [1.92, 6.02, 6.72], [4.563, 8.34, 8.353], [8.314, 3.228, 12.041], [1.916, 9.595, 5.47], [8.011, 1.395, 15.071], [0.292, 7.362, 5.346], [0.997, 5.72, 15.338], [6.811, 2.628, 11.966], [8.717, 0.44, 6.047], [3.476, 9.358, 5.921], [0.119, 4.393, 5.763], [10.071, 3.192, 6.757], [9.88, 2.868, 11.931], [9.642, 1.796, 6.045], [0.574, 0.648, 8.545], [0.182, 4.289, 12.078], [1.759, 9.638, 10.056], [10.453, 9.579, 17.079], [8.234, 5.179, 7.659], [6.031, 8.96, 11.968], [5.866, 0.78, 7.548], [6.67, 5.946, 24.158], [2.368, 5.343, 14.542], [4.921, 7.059, 23.868], [10.226, 0.217, 18.795], [6.668, 4.573, 25.631], [4.908, 3.379, 21.707], [1.422, 3.282, 25.259], [6.157, 8.518, 21.516], [3.171, 4.573, 25.629], [8.751, 1.576, 19.532], [8.421, 8.532, 25.254], [5.002, 6.808, 21.224], [1.423, 9.787, 23.672], [1.244, 0.767, 20.058], [8.326, 5.009, 21.455], [7.018, 3.252, 21.776], [3.169, 5.946, 24.156], [3.17, 9.823, 25.63], [10.171, 0.699, 24.154], [10.17, 4.575, 25.631], [3.171, 2.132, 25.685], [6.671, 7.382, 25.683], [1.545, 9.601, 21.433], [1.422, 4.537, 23.675], [1.695, 5.094, 21.267], [10.339, 5.804, 21.786], [4.357, 3.007, 18.092], [5.074, 1.68, 20.719], [8.503, 9.283, 12.395], [8.419, 4.537, 23.676], [8.421, 3.282, 25.258], [10.321, 8.542, 21.787], [10.171, 2.134, 25.683], [3.17, 7.382, 25.681], [4.921, 1.81, 23.868], [10.171, 7.385, 25.682], [7.238, 3.138, 17.259], [2.829, 3.316, 21.819], [1.043, 3.651, 19.976], [8.419, 9.787, 23.67], [6.998, 0.347, 21.955], [10.184, 0.712, 22.068], [9.461, 6.758, 18.356], [1.662, 6.414, 19.803], [8.42, 7.061, 23.867], [4.894, 4.8, 20.409], [9.791, 3.231, 21.756], [8.395, 1.83, 21.456], [3.279, 6.06, 22.085], [6.574, 5.868, 22.124], [10.328, 7.313, 20.02], [6.67, 0.696, 24.158], [8.77, 9.443, 19.756], [2.97, 0.543, 22.05], [10.17, 9.825, 25.624], [1.422, 8.532, 25.255], [4.92, 9.784, 23.674], [1.422, 1.814, 23.868], [8.216, 8.915, 21.655], [1.144, 2.232, 21.411], [4.922, 4.535, 23.673], [6.671, 2.132, 25.684], [6.671, 9.823, 25.63], [4.921, 8.53, 25.257], [8.912, 7.958, 15.771], [8.42, 1.813, 23.867], [3.17, 0.696, 24.159], [6.729, 3.208, 15.206], [1.42, 7.062, 23.866], [4.848, 10.184, 21.248], [10.17, 5.947, 24.159], [4.922, 3.281, 25.256], [10.329, 5.934, 14.177], [3.644, 10.31, 14.497], [2.4, 1.344, 15.354], [7.664, 6.685, 14.344], [3.625, 5.971, 12.602], [3.053, 3.471, 16.293], [0.446, 8.924, 12.212], [4.082, 8.605, 16.075], [5.907, 1.385, 18.402], [6.273, 6.953, 16.463], [9.554, 3.803, 18.106], [4.836, 9.945, 19.276], [1.974, 0.253, 12.39], [7.821, 7.927, 10.339], [7.599, 8.048, 18.064], [7.99, 4.602, 19.593], [10.474, 1.721, 17.49], [1.308, 6.661, 12.113], [0.022, 1.127, 15.196], [3.829, 6.21, 16.973], [3.213, 8.104, 18.499], [5.213, 7.115, 19.277], [4.955, 6.749, 14.3], [0.703, 4.504, 16.363], [8.357, 7.074, 20.817], [5.715, 4.896, 18.134], [5.498, 1.154, 15.668], [7.2, 10.15, 16.986], [1.004, 8.937, 19.48], [3.348, 8.624, 21.106]]}, "structure_after_r2SCAN": {"cell_angstrom": [10.5, 10.5, 31.0], "elements": "O O Si O O O O O O Si Si Si Si O O Si O Si O O O Si Si O O Si O O Si O O O O Si O Si Si O O Si O O O O O O O O Si O O O Si O O O O Si Si Si Si O Si Si O O O O O Si O O Hf O O Hf O Hf Hf O O O Hf Hf O O Hf O Hf O Hf O O O Hf O Hf O O O O O Hf O O O O O O O O O O O O O O O O Hf O O Hf Hf O O O Hf O O Hf Hf O O O Hf O O Hf Hf O Hf Hf Hf O Pr O Pr Pr Pr Pr O Pr O Pr O O Pr Pr O O O Pr O Pr O O O O Pr O O O O", "tags": "110010010100100011101110111010101001111001101001011001010110000100111010212121212121211122222212111112212222111211112111111211222211222212212122111111111111111111111111111111", "positions_angstrom": [[10.404, 2.04, 12.956], [4.506, 8.268, 9.948], [0.344, 5.976, 6.242], [9.718, 9.804, 5.431], [6.66, 9.839, 14.142], [4.152, 6.838, 7.929], [7.251, 0.693, 5.315], [9.05, 6.673, 11.9], [0.529, 8.757, 7.549], [7.141, 10.061, 12.579], [0.458, 9.596, 8.921], [3.5, 6.407, 6.502], [10.356, 8.559, 15.725], [6.832, 5.11, 6.792], [0.654, 3.058, 7.974], [5.507, 4.121, 6.66], [7.107, 10.052, 9.745], [4.711, 7.18, 15.66], [7.442, 5.363, 9.128], [6.113, 8.684, 7.935], [2.206, 1.861, 10.034], [5.903, 4.358, 9.558], [10.429, 5.945, 12.363], [4.323, 5.068, 6.045], [5.07, 4.244, 15.505], [6.931, 0.384, 15.408], [8.023, 4.724, 15.075], [5.189, 3.599, 8.168], [0.776, 2.072, 9.25], [5.562, 2.706, 5.788], [0.378, 9.372, 14.384], [8.28, 10.356, 7.518], [6.912, 1.054, 12.083], [6.818, 10.139, 8.201], [4.544, 0.043, 5.398], [2.521, 0.466, 10.829], [4.532, 9.146, 11.297], [4.135, 0.174, 10.891], [9.856, 8.896, 9.838], [5.759, 1.071, 5.952], [3.595, 9.379, 7.549], [5.074, 5.348, 10.496], [6.374, 3.032, 10.362], [9.48, 6.137, 7.172], [0.97, 7.356, 15.904], [8.721, 3.647, 7.522], [3.735, 7.748, 5.54], [3.548, 8.526, 12.386], [0.486, 8.895, 5.915], [10.142, 2.402, 10.322], [5.994, 3.271, 13.071], [1.92, 6.02, 6.72], [4.563, 8.34, 8.353], [8.337, 3.338, 11.971], [1.916, 9.595, 5.47], [8.034, 1.466, 14.928], [0.292, 7.362, 5.346], [0.972, 5.88, 15.148], [6.865, 2.68, 11.873], [8.717, 0.44, 6.047], [3.476, 9.358, 5.921], [0.119, 4.393, 5.763], [10.071, 3.192, 6.757], [9.906, 3.009, 11.83], [9.642, 1.796, 6.045], [0.574, 0.648, 8.545], [0.181, 4.451, 11.824], [1.767, 9.664, 10.032], [10.39, 9.764, 16.821], [8.234, 5.179, 7.659], [6.06, 8.996, 11.865], [5.866, 0.78, 7.548], [6.631, 6.168, 23.801], [2.321, 5.488, 14.327], [4.882, 7.282, 23.51], [10.149, 0.439, 18.498], [6.63, 4.795, 25.273], [4.847, 3.554, 21.385], [1.383, 3.504, 24.901], [6.136, 8.727, 21.168], [3.133, 4.795, 25.272], [8.68, 1.816, 19.198], [8.382, 8.755, 24.897], [4.963, 7.014, 20.908], [1.384, 10.01, 23.314], [1.188, 0.975, 19.723], [8.28, 5.24, 21.065], [6.963, 3.493, 21.412], [3.131, 6.168, 23.798], [3.131, 10.045, 25.273], [10.132, 0.922, 23.797], [10.132, 4.798, 25.274], [3.132, 2.354, 25.328], [6.632, 7.604, 25.326], [1.527, 9.802, 21.091], [1.383, 4.759, 23.317], [1.68, 5.293, 20.885], [10.323, 6.024, 21.382], [4.227, 3.149, 17.892], [5.049, 1.849, 20.406], [8.52, 9.328, 12.282], [8.38, 4.76, 23.318], [8.382, 3.504, 24.9], [10.297, 8.764, 21.445], [10.132, 2.356, 25.325], [3.131, 7.604, 25.323], [4.882, 2.033, 23.51], [10.132, 7.607, 25.325], [7.118, 3.206, 17.104], [2.775, 3.509, 21.47], [0.98, 3.857, 19.618], [8.38, 10.009, 23.313], [6.959, 0.561, 21.62], [10.115, 0.95, 21.718], [9.484, 6.924, 18.047], [1.701, 6.618, 19.434], [8.381, 7.284, 23.509], [4.807, 4.994, 20.115], [9.712, 3.474, 21.379], [8.326, 2.061, 21.115], [3.232, 6.265, 21.753], [6.553, 6.103, 21.774], [10.345, 7.505, 19.678], [6.631, 0.919, 23.8], [8.708, 9.685, 19.439], [2.942, 0.738, 21.703], [10.131, 10.048, 25.266], [1.383, 8.754, 24.897], [4.881, 10.006, 23.316], [1.383, 2.036, 23.51], [8.202, 9.137, 21.322], [1.071, 2.458, 21.034], [4.883, 4.757, 23.315], [6.633, 2.354, 25.326], [6.632, 10.045, 25.272], [4.882, 8.752, 24.899], [8.83, 8.07, 15.599], [8.382, 2.035, 23.509], [3.131, 0.919, 23.801], [6.69, 3.289, 15.069], [1.381, 7.284, 23.508], [4.805, 10.36, 20.93], [10.131, 6.17, 23.801], [4.883, 3.503, 24.899], [10.271, 6.035, 14.005], [3.705, 10.458, 14.333], [2.407, 1.479, 15.241], [7.642, 6.71, 14.246], [3.571, 6.112, 12.447], [2.94, 3.613, 16.115], [0.412, 9.035, 12.101], [4.076, 8.71, 15.832], [5.778, 1.513, 18.128], [6.251, 7.034, 16.265], [9.353, 3.996, 17.669], [4.714, 10.08, 18.964], [2.005, 0.326, 12.335], [7.801, 7.925, 10.296], [7.5, 8.142, 17.951], [7.848, 4.906, 19.213], [10.413, 1.939, 17.202], [1.232, 6.831, 11.95], [0.063, 1.169, 15.03], [3.782, 6.327, 16.709], [3.184, 8.253, 18.21], [5.248, 7.292, 18.964], [5.014, 6.821, 14.086], [0.697, 4.681, 16.184], [8.331, 7.313, 20.438], [5.617, 5.025, 17.871], [5.511, 1.232, 15.492], [7.162, 10.238, 16.853], [1.007, 9.137, 19.15], [3.322, 8.786, 20.805]]}, "notes_on_the_results": {"known_limit": "Where our DFT code holds a lanthanide's 4f shell in the core, it uses pslibrary's PAW files with an added f projector. That projector was set by agreement with VASP, so a repeat in VASP isn't wholly independent. "}, "run_times": ["melt and quench of 2 cells with the learned potential PET-MAD, 64 runs (174 atoms): 2,315 to 6,805 s each on 4 vCPUs (AMD EPYC, Intel Xeon).", "r²SCAN relaxation in our DFT code, 128 runs (174 atoms): 188 to 1,014 s each on 16 vCPUs (AMD EPYC, Intel Xeon).", "HSE06 single point in our DFT code, 4 runs (174 atoms): 614 to 946 s each on 16 vCPUs (AMD EPYC, Intel Xeon)."]}